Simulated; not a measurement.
{"formula": "Na3N", "space_group": "Pnma", "property": "band gap", "method": {"name": "HSE06, without phonons or spin–orbit coupling", "program": "dft", "known_error": "In our tests HSE06 closed several narrow gaps, of up to 0.3 eV, and an optical one of 0.75 eV. A zero can also be false where the real crystal has a lower symmetry."}, "notes": ["The calculation keeps the crystal's symmetry, so it could miss a gap that needs orbitals or charges to order, or atoms to pair.", "The remaining notes are on the crystal's structure and ground state.", "A real form can lie above another if it is made at high pressure or temperature. DFT can also misrank two forms, as r²SCAN puts rutile above anatase, and hcp Co above bcc."], "caution": "The crystal's structure or ground state is in some doubt; see the notes after the results.", "structure": {"cell": {"a": 6.759, "b": 7.679, "c": 5.481}, "sites": [["Na", "4c", 0.0505, 0.25, 0.1589], ["Na", "8d", 0.149, 0.0732, 0.6664], ["N", "4c", 0.3605, 0.25, 0.9668]], "relaxed_in": "r²SCAN", "starting_structure": "a calculated one from the Materials Project"}, "values": {"band_gap_eV": 0.0}, "ground_state": {"method": "r²SCAN", "program": "dft", "energy_above_hull_meV_per_atom": 276, "band_gap_eV": 0.0, "magnetic_order": "none"}, "notes_on_the_results": {"notes": ["The bands touch, cross or nearly do, so any gap is under 0.05 eV.", "The band edges aren't followed once the gap has closed, so how far the bands overlap or have crossed is unknown.", "The remaining notes are on the crystal's structure and ground state.", "The crystal's relaxation moved far from the starting structure.", "Another structure of this formula, a measured one (COD 4308277) in space group Pm-3m, lies 28 meV per atom below the crystal.", "The ground state's bands, in r²SCAN, touch or overlap only slightly, and that functional can close a real gap."]}, "run_times": {"this_property": ["HSE06 single point with band energies (16 atoms, 54 k-points, bands at 9 k-points): 27 s on 16 vCPUs (Intel Xeon)."]}}